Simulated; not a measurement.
{"formula": "AgPS2", "space_group": "C2/c", "property": "band gap under pressure", "method": {"name": "r²SCAN, from cells of slightly less and more volume with the shape and atoms relaxed, at 0 K", "program": "dft", "known_error": "In our tests of r²SCAN on nine mostly stiff crystals without moments, the gap's dE/d ln V was on average 1.0 eV from the measured one and its dE/dP 7 meV per GPa, though a soft crystal's error per GPa can be many times that."}, "notes": ["The remaining notes are on the crystal's structure and ground state.", "r²SCAN puts Cu's and Ag's filled d levels too high, so such a compound's gap is typically 0.6 to 1.1 eV too narrow, and can close."], "structure": {"cell": {"a": 12.59, "b": 4.573, "c": 12.398, "beta": 90.08}, "sites": [["Ag", "4a", 0, 0, 0], ["Ag", "4e", 0, 0.3546, 0.25], ["P", "8f", 0.2238, 0.1403, 0.854], ["S", "8f", 0.0925, 0.3817, 0.9053], ["S", "8f", 0.1649, 0.0282, 0.1996]], "relaxed_in": "r²SCAN", "starting_structure": "a guess, made by putting other elements into another crystal's structure, and relaxing or resizing it with learned potentials"}, "values": {"gap_slope_with_pressure_meV_per_GPa": -124, "gap_slope_with_log_volume_eV": 2.42, "least_direct_gap_slope_with_log_volume_eV": 1.07, "hydrostatic_bulk_modulus_GPa": 19.4}, "ground_state": {"method": "r²SCAN", "program": "dft", "energy_above_hull_meV_per_atom": 80, "band_gap_eV": 1.72, "magnetic_order": "none"}, "notes_on_the_results": {"notes": ["With 2% less and more volume (steps of 0.02 in ln V), and the shape and atoms relaxed, the pressure changes by +0.42 and −0.36 GPa, which is a bulk modulus of 19.4 GPa. Each 1% of volume changes a by −0.05%, b by 0.45% and c by 0.59%, and the angles too.", "The r²SCAN gap changes by −51 meV when squeezed and by +46 meV when stretched, so dE/d ln V is 2.42 eV and dE/dP is −124.4 meV per GPa.", "The least direct gap changes by −25 meV when squeezed and by +18 meV when stretched, so its dE/d ln V is 1.07 eV and its dE/dP is −55.3 meV per GPa.", "The remaining notes are on the crystal's structure and ground state.", "Another structure of this formula, one built by analogy with a form of AgAsS₂, in space group R-3, lies 12 meV per atom below the crystal."]}, "run_times": {"this_property": ["r²SCAN relaxation in a fixed cell, 9 runs (16 atoms, 108 k-points): from 12 s (6 steps) to 29 s (5 steps) on 16 vCPUs, summing to 3.1 min.", "r²SCAN single point with band energies, 3 runs (16 atoms, 24 k-points, bands at 43 k-points): 9 to 10 s each on 16 vCPUs (Intel Xeon), summing to 29 s.", "Together these used 57 vCPU-minutes."]}}